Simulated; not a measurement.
{"formula": "SrPd3AgAu", "space_group": "P-6m2", "property": "Mössbauer parameters", "of": {"nucleus": "197Au"}, "method": {"name": "r²SCAN", "program": "dft", "known_error": "Those of linear gold(I) were 11 to 38% too small, and those of square-planar gold(III) up to 1.9 mm/s off, most of all where the measured one is near zero."}, "notes": ["Spin–orbit coupling is left out, which can move the gradients at and beside Au. In our tests it moved some heavy elements' by next to nothing, and Bi's in Bi₂Se₃ by over half.", "The line was fitted to shifts from −1.47 to +2.45 mm/s, so one outside that range may be further off."], "values": {"sites": {"Au": {"isomer_shift_mm_per_s": null, "quadrupole_splitting_mm_per_s": -2.65, "Vzz_1e21_V_per_m2": -25.0, "asymmetry": 0, "Vzz_axis": "along c"}}}, "structure": {"cell": {"a": 5.511, "c": 4.478}, "sites": [["Sr", "1a", 0, 0, 0], ["Pd", "3k", 0.4999, 0.5001, 0.5], ["Ag", "1c", "1/3", "2/3", 0], ["Au", "1e", "2/3", "1/3", 0]], "relaxed_in": "r²SCAN", "starting_structure": "a calculated one from the Open Quantum Materials Database"}, "ground_state": {"method": "r²SCAN", "program": "dft", "energy_above_hull_meV_per_atom": 5, "magnetic_order": "none"}, "notes_on_the_results": {"notes": ["The parameters are for atoms at rest. Velocities are for the γ ray of 77.3 keV. The splitting has the sign of eQVzz, for the ground level's tabulated quadrupole moment Q of +547 mb (Stone, IAEA, INDC(NDS)-0833, 2021).", "At Au the isomer shift comes out as +3.49 mm/s.", "By Löwdin's projections in the DFT code, Au's d orbitals hold 9.71 electrons, and dxy + dx²−y² − (dxz + dyz)/2 − dz² is +0.04, with z along the axis of Vzz. These counts move charge from anions to cations, so they compare only between sites with like neighbours, and to about 0.03 electron. A positive imbalance makes Vzz more positive, but uneven p orbitals, which aren't counted, often outweigh it.", "The isomer shift is against a source in Pt, from the density at the nucleus by a straight line that is fitted to the measured shifts of 12 sites. It misses those by nearly a fifth of their range, so the shift isn't given as a value."]}, "run_times": {"this_property": ["r²SCAN single point with electric field gradients (6 atoms, 4,050 k-points): 60 s on 4 vCPUs (Intel Xeon).", "r²SCAN single point with electric field gradients on a coarser k-mesh as a check (6 atoms, 2,016 k-points): 51 s on 4 vCPUs (Intel Xeon).", "r²SCAN single point (6 atoms, 891 k-points): 22 s on 4 vCPUs (AMD EPYC).", "Together these used 8.9 vCPU-minutes."]}}